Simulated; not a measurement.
{"material": "amorphous Zn₅₁Ga₂₅Al₁₂In₁₂ oxide", "family": "amorphous oxide semiconductors", "design": {"base": "Zn", "second": "Ga", "second_percent": 25, "third": "Al", "third_percent": 12, "fourth": "In", "fourth_percent": 12}, "nominal_atomic_percent": {"Al": 5.35, "Ga": 11.14, "In": 5.35, "O": 55.46, "Zn": 22.72}, "method": "One cell of this glass, which learned potentials quenched from the melt and DFT then relaxed. One cell's values scatter about the glass's. Springs kept the hot anions from pairing. So fast a quench leaves more disorder than a real glass has, and the composition may really crystallise or unmix. VASP then calculated the cells in r²SCAN+rVV10 at one k-point, without spin. A cell counts as relaxed if no force is over 0.15 eV/Å. A learned potential proposes how the ions follow a strain or a field, and directions in which it slides are pinned. That can leave one cell's modulus a fifth too high. The moduli are Voigt's averages, an upper bound. Neighbours are counted within 1.32 times the cation's usual distance to its three nearest anions, and their means are over the cations. The mean bond length averages each kind of bond's median. The formation energy is from the elements' crystals and molecules, whose runs had their own cutoff and k-meshes, with no correction. The electrons' responses are plain r²SCAN's. ε∞ is from our DFT code, by perturbation theory on a 3×3×3 mesh, with the cells as VASP had relaxed them. The ions' part of κ is VASP's, with Born charges from a finite field at one k-point. The spectrum is VASP's, of independent electrons on a 3×3×3 mesh, with the empty bands raised by HSE06's shift. Tauc's line is fitted where α is 30,000 to 200,000 per cm, and no gap is given where it ends well below the cells' lowest transitions. The index is at 633 nm, from our DFT code's ε∞, with that spectrum's dispersion.", "check_against_measurements": {"summary": "Against measurements on dense films and bulk glasses of oxides and oxynitrides, this method's mean error, and its root-mean-square error in a change, were: density 1% low and 5% (45 cases); Young's modulus 18% low and 21% (29 cases); index 1% high and 3% (34 cases); dielectric constant κ 3% low and 37% (76 cases); Tauc gap 13% low and 23% (31 cases, and 1 with no value). Over amorphous materials of all sorts, they were 1% high and 2% for 50 bond lengths, and 1% high and 13% for 53 coordination numbers. No formation energy or thermal conductivity was compared. Those cases had ε∞ from VASP's finite field at one k-point, so the index and κ with our DFT code's ε∞ haven't been compared with measurements.", "properties": {"density": {"bar": "met", "least_change_taken_as_resolved": "12%"}, "Young's modulus": {"bar": "missed, with an error in a change of 21% (23% among films), against a bar of 11% and 64% for predicting no change", "least_change_taken_as_resolved": "26%"}, "refractive index": {"bar": "missed, with an error in a change of 4.1% among films, against a bar of 3.5% and 19% for predicting no change", "least_change_taken_as_resolved": "7%"}, "dielectric constant κ": {"bar": "missed, with an error in a change of 37% (45% among films), against a bar of 15% and 90% for predicting no change", "least_change_taken_as_resolved": "57%"}, "mean bond length": {"bar": "missed, with an error in a change of 2.7% among films, against a bar of 2% and 22% for predicting no change", "least_change_taken_as_resolved": "4%"}, "mean coordination number": {"bar": "missed, with an error in a change of 13% (15% among films), against a bar of 10% and 69% for predicting no change", "least_change_taken_as_resolved": "17%"}}}, "atoms_in_the_cell": {"Al": 5, "Ga": 11, "In": 6, "O": 56, "Zn": 23}, "density_g_per_cm3": 5.346, "youngs_modulus_gpa": 91.439, "mean_coordination": 4.444, "mean_bond_length_angstrom": 1.971, "formation_energy_ev_per_atom": -1.89, "static_dielectric_constant": 13.376, "refractive_index": 2.001, "bulk_modulus_gpa": 84.137, "shear_modulus_gpa": 34.666, "electronic_dielectric_constant": 3.839, "hse06_gap_between_levels_at_gamma_ev": 2.72, "failures": [], "structure_from_the_learned_potential": {"cubic_cell_side_angstrom": 10.778, "positions_angstrom": {"Al": [[7.893, 5.191, 1.378], [1.278, 1.321, 1.529], [7.492, 2.576, 6.768], [4.12, 5.931, 5.714], [10.39, 3.063, 6.021]], "Ga": [[3.734, 10.327, 6.518], [4.996, 8.01, 8.114], [2.2, 7.785, 6.916], [5.9, 8.123, 0.57], [10.247, 9.339, 9.388], [2.316, 0.041, 9.584], [3.418, 1.333, 3.741], [7.699, 3.459, 9.68], [9.061, 1.036, 8.624], [8.767, 7.406, 3.183], [2.599, 1.983, 7.512]], "In": [[7.818, 2.871, 3.581], [3.934, 8.658, 3.61], [0.022, 3.666, 2.539], [9.655, 8.558, 6.225], [10.61, 6.732, 0.331], [4.4, 10.704, 0.994]], "O": [[7.948, 5.139, 10.37], [7.812, 9.224, 5.907], [4.377, 2.197, 7.864], [4.397, 4.299, 6.18], [5.236, 9.688, 7.304], [2.181, 0.043, 0.781], [1.161, 3.0, 0.88], [7.627, 3.797, 5.418], [6.887, 3.743, 8.032], [6.12, 7.661, 9.52], [4.181, 10.701, 9.705], [5.911, 8.6, 3.83], [1.104, 2.241, 6.475], [10.234, 7.352, 4.476], [4.197, 6.059, 3.884], [8.891, 3.655, 1.87], [0.435, 7.762, 7.317], [8.623, 9.204, 2.875], [1.252, 9.297, 9.735], [4.235, 10.664, 3.083], [10.025, 2.665, 4.299], [2.299, 0.028, 7.629], [3.012, 8.896, 5.656], [6.6, 1.507, 5.624], [6.433, 9.914, 0.92], [6.551, 4.346, 2.338], [3.734, 4.554, 9.522], [2.117, 8.075, 3.054], [1.86, 1.982, 9.293], [7.594, 6.48, 4.301], [0.077, 10.099, 4.996], [1.503, 4.892, 3.429], [10.402, 0.866, 1.964], [9.221, 2.143, 6.943], [10.393, 4.811, 6.194], [4.024, 2.049, 1.07], [9.359, 2.608, 9.591], [9.379, 6.147, 1.931], [8.613, 6.68, 7.321], [9.991, 10.353, 7.817], [1.934, 6.606, 0.569], [0.483, 5.293, 9.467], [9.121, 10.65, 10.273], [6.837, 6.826, 1.505], [7.254, 1.036, 8.147], [3.538, 1.109, 5.59], [0.123, 8.572, 1.482], [4.482, 2.843, 3.686], [1.716, 1.676, 3.223], [7.079, 1.253, 2.49], [6.597, 2.236, 10.573], [5.292, 6.949, 6.567], [9.435, 7.746, 9.749], [4.147, 8.474, 1.187], [2.395, 6.214, 5.964], [3.231, 7.539, 8.438]], "Zn": [[0.622, 0.261, 6.597], [0.722, 5.922, 5.014], [0.336, 3.35, 9.876], [2.547, 6.021, 9.59], [6.852, 10.095, 3.008], [6.612, 7.838, 5.457], [10.668, 0.846, 3.879], [2.346, 6.325, 2.389], [5.659, 2.76, 1.678], [5.992, 6.113, 3.14], [3.179, 3.028, 10.485], [2.043, 8.7, 0.831], [8.319, 5.474, 5.87], [5.53, 1.176, 9.105], [6.84, 10.636, 6.616], [10.403, 5.992, 7.891], [0.42, 8.809, 3.489], [4.928, 4.124, 8.095], [7.82, 6.742, 9.134], [3.292, 4.232, 3.751], [9.609, 9.985, 1.374], [4.998, 2.554, 5.661], [7.621, 0.748, 0.588]]}}, "structure_relaxed_by_dft": {"cubic_cell_side_angstrom": 10.742, "positions_angstrom": {"Al": [[7.871, 5.141, 1.379], [1.261, 1.336, 1.536], [7.474, 2.555, 6.748], [4.07, 5.92, 5.69], [10.364, 3.074, 5.983]], "Ga": [[3.734, 10.308, 6.506], [4.98, 7.982, 8.108], [2.172, 7.786, 6.924], [5.922, 8.087, 0.592], [10.219, 9.273, 9.331], [2.304, 0.044, 9.56], [3.425, 1.323, 3.713], [7.681, 3.448, 9.649], [9.044, 1.024, 8.583], [8.724, 7.351, 3.143], [2.602, 2.003, 7.476]], "In": [[7.763, 2.839, 3.585], [3.914, 8.637, 3.62], [10.698, 3.767, 2.489], [9.617, 8.554, 6.179], [10.598, 6.67, 0.336], [4.401, 10.657, 0.989]], "O": [[7.928, 5.128, 10.337], [7.779, 9.204, 5.827], [4.386, 2.193, 7.835], [4.293, 4.268, 6.126], [5.237, 9.656, 7.294], [2.172, 0.048, 0.793], [1.145, 3.019, 0.896], [7.575, 3.782, 5.404], [6.878, 3.751, 7.989], [6.107, 7.618, 9.506], [4.172, 10.644, 9.667], [5.891, 8.5, 3.793], [1.117, 2.261, 6.422], [10.19, 7.337, 4.458], [4.131, 6.048, 3.855], [8.801, 3.567, 1.817], [0.405, 7.774, 7.323], [8.598, 9.157, 2.852], [1.256, 9.248, 9.709], [4.281, 10.62, 3.081], [9.981, 2.714, 4.259], [2.288, 0.042, 7.605], [3.002, 8.875, 5.642], [6.598, 1.496, 5.573], [6.432, 9.885, 0.91], [6.507, 4.352, 2.338], [3.744, 4.548, 9.494], [2.098, 8.095, 3.033], [1.854, 1.994, 9.264], [7.576, 6.426, 4.295], [0.059, 10.087, 4.956], [1.478, 4.888, 3.43], [10.356, 0.845, 1.938], [9.206, 2.132, 6.896], [10.342, 4.815, 6.189], [3.997, 2.028, 1.076], [9.343, 2.6, 9.548], [9.422, 6.011, 1.969], [8.566, 6.694, 7.287], [9.965, 10.307, 7.765], [1.955, 6.549, 0.606], [0.498, 5.279, 9.429], [9.086, 10.607, 10.22], [6.922, 6.822, 1.541], [7.233, 1.057, 8.095], [3.544, 1.121, 5.569], [0.098, 8.501, 1.455], [4.482, 2.847, 3.655], [1.712, 1.66, 3.227], [7.049, 1.228, 2.499], [6.569, 2.232, 10.542], [5.259, 6.903, 6.556], [9.402, 7.692, 9.741], [4.156, 8.42, 1.197], [2.358, 6.211, 5.968], [3.214, 7.525, 8.439]], "Zn": [[0.631, 0.276, 6.549], [0.703, 5.925, 4.992], [0.352, 3.337, 9.831], [2.55, 6.01, 9.577], [6.828, 10.042, 3.022], [6.593, 7.783, 5.451], [10.604, 0.884, 3.855], [2.428, 6.32, 2.427], [5.614, 2.781, 1.668], [5.957, 6.108, 3.149], [3.164, 3.035, 10.469], [2.037, 8.661, 0.846], [8.286, 5.445, 5.871], [5.519, 1.163, 9.083], [6.826, 10.596, 6.579], [10.356, 5.988, 7.871], [0.388, 8.795, 3.452], [4.923, 4.117, 8.056], [7.795, 6.714, 9.099], [3.211, 4.16, 3.821], [9.571, 9.929, 1.337], [5.01, 2.558, 5.623], [7.622, 0.765, 0.613]]}}, "run_times": ["r²SCAN response to a field in our DFT code, 4 runs (101 atoms): 26 to 28 s each on one H100."]}